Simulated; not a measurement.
{"formula": "AgNbO3", "space_group": "Pbcm", "property": "relaxed structure and ground state", "method": {"name": "PBEsol", "program": "dft", "in_general": "The crystal is relaxed with density functional theory in a plane-wave PAW code, using PBEsol, a GGA functional, with spin. DFT starts from a learned potential's guess (PET-MAD or PET-OMat) where that lies near the starting structure, and from the starting structure too where the guess goes far. A few collinear magnetic orders are tried wherever a moment survives, and the relaxation keeps the starting symmetry unless such an order lowers it. All this is at 0 K, for perfectly ordered crystals, without zero-point energy, spin–orbit coupling, a Hubbard U or long-range dispersion forces."}, "structure": {"cell": {"a": 5.524, "b": 5.604, "c": 15.505}, "sites": [["Ag", "4c", 0.242, 0.25, 0], ["Ag", "4d", 0.2366, 0.2208, 0.25], ["Nb", "8e", 0.2566, 0.7206, 0.125], ["O", "4c", 0.8164, 0.25, 0], ["O", "4d", 0.3125, 0.7754, 0.25], ["O", "8e", 0.0449, 0.0381, 0.6417], ["O", "8e", 0.456, 0.0448, 0.1083]], "relaxed_in": "PBEsol", "starting_structure": "a measured one from the Crystallography Open Database", "before_relaxation": {"space_group": "Pbcm", "cell": {"a": 5.546, "b": 5.603, "c": 15.636}, "sites": [["Ag", "4c", 0.2445, 0.25, 0], ["Ag", "4d", 0.2423, 0.2274, 0.25], ["Nb", "8e", 0.2548, 0.7234, 0.125], ["O", "4c", 0.8043, 0.25, 0], ["O", "4d", 0.3022, 0.7664, 0.25], ["O", "8e", 0.0334, 0.0273, 0.6387], ["O", "8e", 0.4662, 0.0364, 0.1113]]}}, "values": {"volume_Å3_per_atom": 12.0, "density_g_per_cm3": 6.89, "formation_energy_eV_per_atom": -1.879, "band_gap_eV": 1.58, "least_direct_gap_eV": 1.61, "magnetic_order": "none"}, "measured": ["Measured at 292 K: a = 5.546 Å, b = 5.603 Å and c = 15.636 Å (Fábry et al., Acta Crystallographica C, 2000; COD 1100916). The relaxed volume is 1.2% smaller. In the measured cell, the relaxed fractional coordinates put every atom within 0.10 Å of its measured place."], "notes_on_the_results": {"notes": ["Relaxed AgNbO₃: space group Pbcm, 40 atoms in the primitive cell, 12.00 Å³ per atom, 6.89 g/cm³", "Neighbours: Ag1 has 9 O (3 at 2.35 and 6 at 2.72 to 2.89 Å) [3 more O at 3.15 to 3.17 Å]. Ag2 has 8 O at 2.40 to 2.71 Å [2 more O at 3.05 to 3.14 Å]. Nb has 6 O at 1.88 to 2.16 Å [NbO₆ octahedron, uneven bonds, angles 83 to 98°]. O1 has 2 Nb at 1.99 Å (157° apart) and 3 Ag (1 at 2.35 and 2 at 2.82 Å). O2 has 2 Nb at 1.99 Å (155° apart) and 2 Ag at 2.51 and 2.53 Å. O3 and O4 have 2 Nb (1 at 1.88 to 1.89 and 1 at 2.14 to 2.16 Å) and 3 Ag (1 at 2.35 to 2.40 and 2 at 2.70 to 2.89 Å). The shortest Ag–Nb distance is 3.27 Å, Ag–Ag 3.83 Å and Nb–Nb 3.88 Å.", "Formation energy: −1.879 eV per atom, from fcc Ag (space group Fm-3m), bcc Nb (space group Im-3m) and O₂ molecules.", "Magnetism: no moments survive from a start with parallel spins.", "Band gap (PBEsol): 1.58 eV, indirect, from a point near k = (0.45, 0.15, 0) to a point near k = (0.5, 0.48, 0). The least direct gap is 1.61 eV, at a point near k = (0.5, 0.46, 0). Here k is in the reciprocal axes of the conventional cell."]}, "run_times": {"this_calculation": ["The learned potential PET-MAD, first guess at the structure, which DFT may not use (40 atoms): 9 s on 4 vCPUs (AMD EPYC).", "PBEsol single point (40 atoms, 18 k-points, spin-polarised): 24 s on 4 vCPUs (AMD EPYC).", "PBEsol single point (40 atoms, 100 k-points): 11 s on 16 vCPUs (AMD EPYC).", "PBEsol relaxation (40 atoms, 18 k-points, 8 steps): 10 s on 16 vCPUs (AMD EPYC).", "PBEsol single point with band energies, 3 runs (40 atoms, 18 k-points): from 9 s (bands at 30 k-points) to 48 s (bands at 37 k-points) on 16 vCPUs (AMD EPYC), summing to 68 s.", "PBEsol single point with band energies, 2 runs (40 atoms, 18 k-points): 20 s (bands at 5 k-points) and 22 s (bands at 8 k-points) on 4 vCPUs (AMD EPYC).", "Together these used 29 vCPU-minutes."]}}